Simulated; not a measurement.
{"formula": "Ni2InSbO6", "space_group": "R3", "property": "Mössbauer parameters", "of": {"nucleus": "121Sb"}, "method": {"name": "r²SCAN", "program": "dft", "known_error": "In our tests its isomer shifts missed 16 measured ones by 0.5 mm/s on average, and its quadrupole couplings missed 83 measured ones of various elements, three of them Sb's, by 10% in the median."}, "notes": ["The hyperfine field rests on the calculated magnetic order, leaves out its orbital and dipolar parts, and isn't given as a value. At Sb in Pd₂MnSb it was 15% too large (Phys. Rev. C 13, OSTI 7362589).", "The isomer shift is against InSb, from the density at the nucleus by a straight line that is fitted to measured shifts. In our tests that line put InSb itself at +0.47 mm/s, and not at zero. How well it ranks similar crystals hasn't been tested.", "Spin–orbit coupling is left out, which can move the gradients at and beside In and Sb. In our tests it moved some heavy elements' by next to nothing, and Bi's in Bi₂Se₃ by over half.", "The gradients are those of the magnetic state, whose order, uneven filling of the orbitals or slight distortion can give a site a gradient or an asymmetry that the structure's symmetry forbids.", "The remaining notes are on the crystal's structure and ground state.", "In our tests on oxides of divalent Mn or Ni, the gap in r²SCAN with a U was mostly too narrow, by up to 1.8 eV.", "r²SCAN+U can choose the wrong magnetic order, or give one to a crystal that really has none."], "values": {"sites": {"Sb": {"isomer_shift_mm_per_s": 7.2, "quadrupole_coupling_mm_per_s": -0.84, "Vzz_1e21_V_per_m2": 1.92, "asymmetry": 0, "Vzz_axis": "along c", "contact_hyperfine_field_T": null}}}, "structure": {"cell": {"a": 5.228, "c": 14.067}, "sites": [["Ni", "3a", 0, 0, 0], ["Ni", "3a", 0, 0, 0.4946], ["In", "3a", 0, 0, 0.2064], ["Sb", "3a", 0, 0, 0.6972], ["O", "9b", 0.0137, 0.7162, 0.6015], ["O", "9b", 0.0254, 0.3468, 0.7625]], "relaxed_in": "r²SCAN+U (U = 2.4 eV on Ni)", "starting_structure": "a calculated one from the Materials Project"}, "ground_state": {"method": "r²SCAN+U", "program": "dft", "energy_above_hull_meV_per_atom": 3, "magnetic_order": "ferrimagnetic"}, "notes_on_the_results": {"notes": ["The parameters are for atoms at rest. They are calculated without the U, on the structure and in the magnetic order that r²SCAN+U gave. The coupling is eQVzz, for a tabulated quadrupole moment Q of −543 mb (Stone, IAEA, INDC(NDS)-0833, 2021).", "At Sb the calculation gives a contact hyperfine field of size 5.4 T.", "By Löwdin's projections, Sb's valence shell holds 1.03 s and 1.78 p electrons, of which the p orbital along the axis of Vzz holds 0.59 electrons, and the two across it 0.59 each on average. These counts move charge from anions to cations, so they compare only between sites with like neighbours, and to about 0.03 electron. So small an imbalance says little about the gradient. In a few test crystals an s electron was worth about −19 mm/s of shift, and a p electron +1.", "The remaining notes are on the crystal's structure and ground state.", "Its opposed Ni moments are equal, as in an antiferromagnet, and it counts as ferrimagnetic only because no symmetry relates their sites."]}, "run_times": {"this_property": ["r²SCAN single point, 3 runs (10 atoms, spin-polarised): from 33 s (98 k-points) to 61 s (7×7×7 k-mesh) on 4 vCPUs (AMD EPYC), summing to 2.1 min.", "r²SCAN single point with electric field gradients (10 atoms, 7×7×7 k-mesh, spin-polarised): 57 s on 4 vCPUs (AMD EPYC).", "Together these used 12 vCPU-minutes."]}}